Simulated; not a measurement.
{"formula": "Ba3Ag2Zn9", "space_group": "Immm", "property": "electric field gradients and quadrupole couplings", "method": {"name": "r²SCAN", "program": "dft", "known_error": "In our tests on 74 crystals, 83 quadrupole couplings of various elements lay typically 10% from the measured ones, and within 25% four times in five, though small ones can be far off."}, "notes": ["The gradients are for atoms at rest. Vzz is the tensor's principal value of largest size. A coupling is the size of eQVzz/h, for the isotope's tabulated quadrupole moment Q (Stone, IAEA, INDC(NDS)-0833, 2021). A site's number counts its element's sites in the structure's order."], "caution": "Some of these results are doubtful; see the notes after them.", "values": {"sites": {"Ba1": {"Vzz_1e21_V_per_m2": 17.2, "asymmetry": 0.98, "isotope": "137Ba", "quadrupole_coupling_size_MHz": 97.9, "highest_NQR_line_MHz": 56.3}, "Ba2": {"Vzz_1e21_V_per_m2": 14.4, "asymmetry": 0.34, "isotope": "137Ba", "quadrupole_coupling_size_MHz": 82.3, "highest_NQR_line_MHz": 41.9}, "Ag": {"Vzz_1e21_V_per_m2": 11.0, "asymmetry": 0.23}, "Zn1": {"Vzz_1e21_V_per_m2": 7.98, "asymmetry": 0.03, "Vzz_axis": "along a", "isotope": "67Zn", "quadrupole_coupling_size_MHz": 23.5, "highest_NQR_line_MHz": 7.06}, "Zn2": {"Vzz_1e21_V_per_m2": 3.49, "asymmetry": 0.46, "Vzz_axis": "at 81° to its shortest bond (to Zn)", "isotope": "67Zn", "quadrupole_coupling_size_MHz": 10.3, "highest_NQR_line_MHz": 2.98}, "Zn3": {"Vzz_1e21_V_per_m2": 5.98, "asymmetry": 0.93, "Vzz_axis": "along b", "isotope": "67Zn", "quadrupole_coupling_size_MHz": 17.6, "highest_NQR_line_MHz": 4.72}}}, "structure": {"cell": {"a": 4.544, "b": 11.173, "c": 12.842}, "sites": [["Ba", "2a", 0, 0, 0], ["Ba", "4i", 0, 0, 0.3039], ["Ag", "4h", 0, 0.2508, 0.5], ["Zn", "2d", 0.5, 0, 0.5], ["Zn", "8l", 0, 0.2922, 0.1037], ["Zn", "8l", 0, 0.301, 0.3025]], "relaxed_in": "r²SCAN", "starting_structure": "a guess, made by putting other elements into a known structure and scaling its cell"}, "ground_state": {"method": "r²SCAN", "program": "dft", "energy_above_hull_meV_per_atom": 101, "magnetic_order": "none"}, "notes_on_the_results": {"notes": ["At Ba1, Ba2 and Ag, a coarser mesh of k-points may change the gradient by up to a quarter, or by 0.04 × 10²¹ V/m² where it is small.", "Where the asymmetry is near 1, Vzz's sign and axis say little.", "The remaining notes are on the crystal's structure and ground state.", "The crystal's relaxation moved far from the starting structure."]}, "run_times": {"this_property": ["r²SCAN single point with electric field gradients, 2 runs (14 atoms): 9 s (288 k-points) and 25 s (640 k-points) on 16 vCPUs (AMD EPYC)."]}}